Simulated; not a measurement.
{"formula": "CsVP2S7", "space_group": "C2", "property": "piezoelectric response", "method": {"name": "r²SCAN, from the Berry phases and stresses of strained cells, the Born charges and the vibrations at Γ, at 0 K, with those charges from Berry phases, and with the electronic permittivity in HSE06, in its magnetic order", "program": "dft", "known_error": "In our tests of r²SCAN on three crystals like wurtzite, d₃₃ was 2 to 20% from the measured one, and a soft crystal's coefficients, or those whose electrons' and atoms' parts largely cancel, can be much further off; none of those tests was on a magnet."}, "notes": ["Perturbation theory here doesn't take r²SCAN with spin, so the electronic permittivity, on which k² and g rest in part, is HSE06's. In our tests HSE06's electronic permittivity was 5% below the measured one in MnO, and 7 to 25% below PBEsol+U's in four oxides.", "The coefficients are the independent ones of one domain, in Voigt's notation, with x along a and y in the plane of a and b. e is for a held strain, and d for a free crystal. Both change sign in the inverted crystal.", "The remaining notes are on the crystal's structure and ground state.", "r²SCAN can choose the wrong magnetic order, or give one to a crystal that really has none."], "caution": "Some of these results are doubtful; see the notes after them.", "structure": {"cell": {"a": 8.649, "b": 9.667, "c": 6.937, "beta": 97.58}, "sites": [["Cs", "2a", 0, 0, 0], ["V", "2b", 0, 0.6051, 0.5], ["P", "4c", 0.1977, 0.2492, 0.5785], ["S", "2b", 0, 0.1166, 0.5], ["S", "4c", 0.132, 0.4215, 0.7095], ["S", "4c", 0.1614, 0.6317, 0.2326], ["S", "4c", 0.1895, 0.7666, 0.6596]], "relaxed_in": "r²SCAN", "starting_structure": "a measured one from the Crystallography Open Database"}, "values": {"largest_longitudinal_e_C_per_m2": 0.34, "largest_longitudinal_d_pC_per_N": 10.3, "largest_shear_d_pC_per_N": 22.1, "size_of_hydrostatic_d_pC_per_N": 2.7, "largest_longitudinal_g_mV_m_per_N": 102, "largest_thickness_coupling_k2_percent": 1.9, "largest_shear_thickness_coupling_k2_percent": 7.0, "largest_clamped_film_e31f_C_per_m2": 0.37, "largest_harvesting_figure_GPa": 1.3, "e_C_per_m2": {"e14": -0.04, "e16": 0.41, "e21": 0.0, "e22": 0.06, "e23": 0.04, "e25": -0.13, "e34": -0.03, "e36": -0.01}, "d_pC_per_N": null, "elastic_constants_GPa": {"C11": 74.0, "C12": 12.4, "C13": 7.2, "C22": 44.8, "C23": 3.7, "C33": 16.4, "C44": 2.5, "C55": 7.4, "C66": 18.9, "C15": 0.5, "C25": -3.0, "C35": 0.5, "C46": -0.6}}, "ground_state": {"method": "r²SCAN", "program": "dft", "energy_above_hull_meV_per_atom": 0, "magnetic_order": "antiferromagnetic"}, "notes_on_the_results": {"notes": ["Strain coefficients, for a free crystal, as calculated but too unsure to count: d₁₄ = −9.8, d₁₆ = 21.2, d₂₁ = −0.2, d₂₂ = 0.1, d₂₃ = 2.8, d₂₅ = −17.0, d₃₄ = −10.4 and d₃₆ = −1.0 pC/N.", "The longitudinal e is largest in size along (x, y, z) = (−0.78, 0.60, 0.16), at +0.34 C/m². Of that, −0.02 comes from the electrons with the atoms held, and +0.36 from the atoms' shifts.", "A plate's most nearly longitudinal thickness vibration has a coupling k² of up to 1.9%, with the plate's normal along (x, y, z) = (−0.63, 0.67, 0.39). Along it, the static permittivity with the cell held is 10.1, and the stiffness against stretching is 44 GPa. A shear thickness vibration's k² is up to 7.0%, with the normal along (x, y, z) = (−0.99, 0.00, 0.16). Its motion is along (x, y, z) = (0.00, 1.00, 0.00), with an e of 0.40 C/m² in size and a stiffness at zero field of 18.7 GPa. The static permittivity along that normal is 13.1.", "In a film that its substrate holds in the plane, the transverse coefficient e₃₁,f, which is the charge on its faces for a stretch in the plane, is up to 0.37 C/m² in size, with the film's normal along (x, y, z) = (0.78, 0.62, −0.09). With that normal, e₃₁,f is −0.37 C/m² for a stretch along (x, y, z) = (−0.62, 0.79, 0.01), against −0.02 for one across that. Of the −0.37, −0.07 comes from the electrons with the atoms held, and −0.30 from the atoms' shifts. The harvesting figure e₃₁,f²/ε is up to 1.3 GPa, with the normal along (x, y, z) = (−0.73, 0.65, 0.23), where e₃₁,f is 0.36 C/m² in size and the film's relative permittivity is 11.4.", "The strain coefficients d are too unsure to count one by one, since together they would change by more than a quarter with C₁₁, C₂₂, … C₆₆ each 1 GPa stiffer and the vibrations stiffer by their likely error. Most of that change comes from the vibrations, the lowest of which is at 30 cm⁻¹. The largest longitudinal d is less sensitive, and is 10.3 pC/N in size, with the field along (x, y, z) = (−0.76, 0.58, 0.31). A plate's largest voltage coefficient g is less sensitive, and is 102 mV m/N in size, with the field along (x, y, z) = (−0.69, 0.61, 0.40). The largest shear coefficient is less sensitive, and is 22.1 pC/N in size, with the field along (x, y, z) = (−0.99, 0.00, 0.17). The hydrostatic coefficient, which is the polarisation that an equal pressure on all sides gives, is less sensitive, and is 2.7 pC/N in size. The least principal strain coefficient for a field along the polar axis is too unsure to count as a result, since a small error in the forces would change it by more than a quarter.", "Those oversensitive figures came out as follows: the least principal strain coefficient −7.3 pC/N.", "A comparison in PBEsol, with a U of 2.4 eV on V, on the crystal relaxed again, gave no result. A small error in the forces would change the coefficients e by more than a quarter, mostly through the vibration at 17 cm⁻¹. That vibration's kinetic energy is 56% S and 36% Cs. That relaxation, and any run in PBEsol with phonons or Berry phases, count in this record's times, but not in its values.", "The remaining notes are on the crystal's structure and ground state.", "Its volume ends 5% larger than in the measured structure from which it began, which is beyond the usual error.", "Without a U, the gap in r²SCAN of a compound with moments on an open d shell can be several times too narrow."]}, "run_times": {"this_property": ["r²SCAN finite-difference Γ-point phonons with their ground state, 2 runs (22 atoms, spin-polarised): 9.7 min (40 k-points) and 50 min (168 k-points) on 16 vCPUs.", "r²SCAN single point with Berry-phase polarisation, 43 runs (22 atoms, spin-polarised): from 35 s to 3.3 min (both of those: 120 k-points) on 16 vCPUs, summing to 58 min.", "HSE06 single point (22 atoms, 16 k-points, spin-polarised): 53 s on 16 vCPUs (Intel Xeon).", "HSE06 DFPT permittivity and Born charges with their ground state (22 atoms, 16 k-points, further k-points of its own for the field's response, spin-polarised): 7.4 min on 32 vCPUs (AMD EPYC).", "PBEsol+U single point, 4 runs (22 atoms, spin-polarised): from 13 s (12 k-points, light settings) to 25 s (20 k-points) on 4 vCPUs (AMD EPYC), summing to 73 s.", "PBEsol+U single point (22 atoms, 72 k-points, spin-polarised): 20 s on 16 vCPUs (AMD EPYC).", "PBEsol+U search for the lowest filling of the orbitals, 2 runs (22 atoms, 6 k-points, spin-polarised, light settings): 10 to 47 s each on 4 vCPUs (AMD EPYC).", "PBEsol+U relaxation (22 atoms, 20 k-points, spin-polarised, 8 steps): 28 s on 16 vCPUs (AMD EPYC).", "PBEsol+U single point with band energies, 2 runs (22 atoms, 72 k-points, spin-polarised): 24 s (bands at 26 k-points) and 51 s (bands at 68 k-points) on 16 vCPUs (AMD EPYC).", "PBEsol+U DFPT Γ-point phonons, permittivity and Born charges with their ground state (22 atoms, 40 k-points, further k-points of its own for the field's response, spin-polarised): 4.1 min on 16 vCPUs (AMD EPYC).", "PBEsol+U DFPT Γ-point phonons with their ground state (22 atoms, 168 k-points, spin-polarised): 7.6 min on 16 vCPUs (AMD EPYC).", "PBEsol+U single point with Berry-phase polarisation, 9 runs (22 atoms, 80 k-points, spin-polarised): 15 to 47 s each on 16 vCPUs, summing to 3.5 min.", "Together these used 40 vCPU-hours."]}}